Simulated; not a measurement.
{"formula": "Zr5Ga2Ge", "space_group": "I4/mcm", "property": "Bader charges", "method": {"name": "r²SCAN, with Bader's analysis of the density", "program": "our DFT code", "known_error": "In our tests on over 100 crystals, our DFT code's and VASP's mean charges of an element differed by 0.01 e in the median, and by about 0.3 e at most, in perchlorates, where our DFT code's match a calculation with all the electrons."}, "notes": ["Sites are numbered by element in the order of the structure's list, and are given only where an element's atoms differ by 0.05 e or more.", "A Bader charge is not an oxidation state: in a salt it's usually smaller, and in an alloy it also counts how the atoms share the space.", "Our own script averages the atoms' charges, and gives any maximum of the density on a bond between two like atoms of a non-metal or metalloid to those atoms.", "Electrons between the atoms, as in an electride, count as an atom's unless the density has a maximum there.", "The remaining notes are on the crystal's structure and ground state.", "r²SCAN can give a metal moments that are too large, or that the real one lacks, and can choose the wrong order."], "structure": {"cell": {"a": 7.165, "c": 12.597}, "sites": [["Zr", "4c", 0, 0, 0], ["Zr", "16l", 0.1681, 0.6681, 0.1505], ["Ga", "8h", 0.3711, 0.8711, 0], ["Ge", "4a", 0, 0, 0.25]], "relaxed_in": "r²SCAN", "starting_structure": "a calculated one from the Alexandria database"}, "values": {"mean_charges_e": {"Zr": 1.04, "Ga": -1.62, "Ge": -1.97}, "charges_of_unlike_sites_e": {"Zr1": 1.1, "Zr2": 1.03}, "mean_basin_volumes_Å3": {"Zr": 17.9, "Ga": 22.6, "Ge": 27.1}}, "ground_state": {"method": "r²SCAN", "program": "our DFT code", "energy_above_hull_meV_per_atom": 52, "magnetic_order": "ferromagnetic"}, "run_times": {"this_property": ["Our DFT code, r²SCAN single point with Bader charges (16 atoms, 288 k-points, spin-polarised): 40 s on 16 vCPUs (Intel Xeon)."]}}